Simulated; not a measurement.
{"formula": "Nb4CuGaC2", "space_group": "P-6m2", "property": "electric field gradients and quadrupole couplings", "method": {"name": "r²SCAN", "program": "dft", "known_error": "In our tests on 74 crystals, 83 quadrupole couplings of various elements lay typically 10% from the measured ones, and within 25% four times in five, though small ones can be far off."}, "notes": ["The gradients are for atoms at rest. Vzz is the tensor's principal value of largest size. A coupling is the size of eQVzz/h, for the isotope's tabulated quadrupole moment Q (Stone, IAEA, INDC(NDS)-0833, 2021). A site's number counts its element's sites in the structure's order.", "At Nb1, Nb2, Ga and C, a coarser mesh of k-points may change the gradient by up to a quarter, or by 0.04 × 10²¹ V/m² where it is small."], "caution": "Some of these results are doubtful; see the notes after them.", "values": {"sites": {"Nb1": {"Vzz_1e21_V_per_m2": 2.43, "asymmetry": 0.0, "isotope": "93Nb", "quadrupole_coupling_size_MHz": 18.8, "highest_NQR_line_MHz": 3.14}, "Nb2": {"Vzz_1e21_V_per_m2": 4.91, "asymmetry": 0.0, "isotope": "93Nb", "quadrupole_coupling_size_MHz": 38.0, "highest_NQR_line_MHz": 6.34}, "Cu": {"Vzz_1e21_V_per_m2": -5.88, "asymmetry": 0.0, "Vzz_axis": "along c", "isotope": "63Cu", "quadrupole_coupling_size_MHz": 31.3, "highest_NQR_line_MHz": 15.7}, "Ga": {"Vzz_1e21_V_per_m2": -14.2, "asymmetry": 0.0, "isotope": "69Ga", "quadrupole_coupling_size_MHz": 58.8, "highest_NQR_line_MHz": 29.4}, "C": {"Vzz_1e21_V_per_m2": -0.01}}}, "structure": {"cell": {"a": 3.146, "c": 13.242}, "sites": [["Nb", "2g", 0, 0, 0.3362], ["Nb", "2h", "1/3", "2/3", 0.1532], ["Cu", "1a", 0, 0, 0], ["Ga", "1d", "1/3", "2/3", 0.5], ["C", "2i", "2/3", "1/3", 0.2429]], "relaxed_in": "r²SCAN", "starting_structure": "a calculated one from the Open Quantum Materials Database"}, "ground_state": {"method": "r²SCAN", "program": "dft", "energy_above_hull_meV_per_atom": 107, "magnetic_order": "none"}, "notes_on_the_results": {"notes": ["By Löwdin's projections, Cu's d orbitals hold 9.63 electrons, and dxy + dx²−y² − (dxz + dyz)/2 − dz² is +0.03, with z along the axis of Vzz. These counts move charge from anions to cations, so they compare only between sites with like neighbours, and to about 0.03 electron. A positive imbalance makes Vzz more positive, but uneven p orbitals, which aren't counted, often outweigh it.", "At C the asymmetry comes out as 0.00. Only Vzz is given as a value, and it shows only that the gradient is near zero, since in a metal so small a one may be mostly the k-mesh's noise."]}, "run_times": {"this_property": ["r²SCAN single point with electric field gradients (8 atoms, 4,732 k-points): 23 s on 16 vCPUs (Intel Xeon).", "r²SCAN single point with electric field gradients (8 atoms, 2,000 k-points): 43 s on 4 vCPUs (Intel Xeon).", "r²SCAN single point (8 atoms, 1,024 k-points): 40 s on 4 vCPUs (Intel Xeon).", "Together these used 12 vCPU-minutes."]}}